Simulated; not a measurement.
{"material": "amorphous SiO₂/largely crystalline HfO₂ with an oxide layer of 50% Al and 50% Y", "family": "dipole layers between amorphous silica and largely crystalline hafnia", "design": {"dopant": "Y", "codopant": "Al", "share": 50}, "added_cations_1e14_per_cm2": {"Al": 3.63, "Y": 3.63}, "method": "Learned potentials made this structure. NEP89 quenched the two films, and PET-MAD relaxed them, and then, with every mass set to 25 u, melted the middle of the stack at 5000 K, held it at 3200 K for 4.5 ps, cooled it to 1400 K in 9 ps and then to 100 K, and relaxed it. r²SCAN at 500 eV (PAW, Γ point, dipole correction) then relaxed it for up to 12 steps, towards 0.12 eV/Å. Atoms tagged 0 stayed where the potentials put them, and those tagged 2 moved as one body. The undoped stacks' and crystalline oxides' values were calculated beforehand in the DFT code, with the same PAW files. A threshold shift is the vacuum step of a blank, which is the same stack with a layer of HfO₂, less this stack's.", "check_against_measurements": "This method missed its check: for six elements, differences between mean shifts were 0.32 V off, where 0.25 was allowed and predicting no change gives 0.44. That supports a large change's direction, and not its size. The other quantities are unchecked. Measured with Al alone, in other stacks: +40 mV for each 10¹⁴/cm² (Suarez-Segovia et al., IEEE Electron Device Letters), and +0.12 V for 0.56 nm of its oxide (Zheng et al., IEEE Transactions on Electron Devices, 2022). Measured with Y alone, in other stacks: −0.14 V for 0.1 nm of its oxide, and −0.22 V for 0.7 nm (Zheng et al., IEEE Transactions on Electron Devices, 2022).", "limits": "There is no silicon channel, gate metal or fixed charge, and the layer was put at the interface by hand. The potentials have no explicit long-range electrostatics. PET-MAD's energies favour large dipoles more than r²SCAN's do, so it probably exaggerates differences between layers. The slab's free faces can set its gap. The melt's height is fixed by an assumed volume for each oxide, which the added thickness mostly repeats.", "note": "This is one small glass. Its step scatters from glass to glass by 0.6 to 1.2 V, depending on the layer, so only the mean of many is a prediction. A state's shares are as the DFT code divides it among the atoms, and another division would give other shares.", "zero_of_the_shifts": "The blank only adds HfO₂ to HfO₂, which should shift nothing, yet its vacuum step lies 0.26 ± 0.05 V from that of the stack with no layer, for an unknown cause. So the zero of these shifts is unsure by about that much, and those from the blank were mostly more negative than the measured ones. This layer's mean shift is negative from the blank and positive from the stack with no layer, so the calculation doesn't show which way it moves a threshold.", "threshold_shift_of_all_cells_V": {"mean": -0.181, "standard_error": 0.07, "cells": 128, "mean_from_the_stack_with_no_layer": 0.084}, "r2SCAN": {"vacuum_step_hafnia_less_silica_eV": -1.043, "slab_gap_eV": 4.415, "highest_filled_state_shares": {"O": 0.95, "Si": 0.0, "Hf": 0.05, "Y": 0.0, "Al": 0.0}, "lowest_empty_state_shares": {"O": 0.4, "Si": 0.0, "Hf": 0.55, "Y": 0.04, "Al": 0.0}, "threshold_shift_V": -0.253, "largest_force_left_eV_per_angstrom": 0.12, "dopants": {"Al": {"effective_coordination_number": 3.91, "oxygen_bond_angstrom": 1.765, "share_of_its_oxygens_on_Si": 0.38, "share_of_its_oxygens_on_Hf": 0.46}, "Y": {"effective_coordination_number": 5.2, "oxygen_bond_angstrom": 2.251, "share_of_its_oxygens_on_Si": 0.39, "share_of_its_oxygens_on_Hf": 0.5}}, "Si_O_Si_bridges": 43, "oxygens_on_one_Si": 10, "O_O_bonds": 0}, "structure_from_the_learned_potentials": {"cell_angstrom": [10.5, 10.5, 29.0], "elements": "O O Si O O O O Si O O O Si O O O Si O Si Si O O O O O O O Si O Si Si O O O Si O O Si O Si O Si O O O O Si O O Si O Si O O O O Si O O Si O O Si Si O O Si Si O Si Si O O O O Hf O O O O O O O O O Hf Hf O Hf Hf O O Hf O Hf O O O Hf O Hf Hf O O O O O O Hf Hf O O O Hf Hf O O Hf O Hf O O Hf O O O Hf O O O O Hf Hf O Hf O O O Hf O O O O Hf Hf O O Y O O O Y O O Al Al Y O Al O Al O O Y O", "tags": "10001001100001100100101100100110101011111001100111110011100001001111001122121112221222121112211211212121222122111212121122221221111222112111212111111111111111111111", "positions_angstrom": [[6.671, 10.177, 9.387], [10.329, 9.98, 5.613], [3.38, 1.358, 6.316], [6.757, 5.049, 8.51], [0.815, 9.58, 10.103], [6.169, 8.656, 5.813], [4.841, 9.188, 7.995], [2.52, 7.445, 11.348], [7.17, 2.668, 13.191], [3.032, 5.545, 5.388], [8.821, 7.913, 5.689], [7.364, 7.682, 6.357], [7.902, 3.769, 6.541], [7.313, 7.859, 10.564], [2.651, 2.73, 10.376], [0.332, 0.782, 6.432], [10.494, 8.426, 7.722], [3.852, 2.275, 9.369], [10.331, 9.633, 8.811], [9.469, 2.91, 8.537], [8.804, 4.467, 10.654], [4.723, 3.605, 9.138], [4.904, 6.599, 9.114], [4.664, 1.186, 10.225], [10.488, 4.592, 6.833], [1.016, 7.548, 5.422], [9.973, 3.74, 9.862], [3.54, 8.05, 6.051], [9.413, 3.357, 6.977], [5.052, 5.72, 12.349], [9.003, 6.943, 12.334], [0.295, 0.471, 8.035], [0.128, 2.689, 10.944], [10.304, 8.426, 6.091], [3.788, 6.641, 11.989], [1.853, 0.997, 5.996], [1.106, 9.836, 11.681], [6.546, 6.367, 12.593], [5.642, 10.482, 10.597], [8.312, 0.388, 13.988], [1.58, 2.347, 11.536], [9.912, 2.078, 6.109], [6.963, 6.157, 6.053], [5.537, 4.865, 11.043], [0.727, 4.681, 9.291], [3.625, 4.202, 6.154], [1.872, 6.428, 7.554], [2.315, 8.834, 12.122], [7.537, 8.807, 9.267], [2.828, 7.768, 9.772], [5.43, 5.05, 9.433], [1.745, 0.801, 11.894], [3.558, 1.579, 7.923], [3.666, 2.724, 5.465], [6.379, 0.438, 11.965], [4.349, 8.151, 9.292], [4.842, 9.037, 10.593], [4.324, 0.111, 5.849], [2.386, 6.914, 6.07], [5.187, 4.408, 6.522], [7.48, 7.823, 7.956], [7.524, 7.604, 12.138], [4.714, 9.126, 6.394], [2.556, 3.998, 7.378], [10.327, 9.591, 12.598], [0.016, 6.478, 12.769], [6.974, 1.104, 13.34], [1.787, 3.083, 13.021], [6.7, 4.818, 6.899], [1.29, 4.928, 7.79], [1.898, 4.959, 14.992], [8.925, 9.537, 9.465], [6.45, 5.67, 23.547], [1.2, 8.424, 21.787], [3.163, 3.281, 18.06], [1.192, 5.696, 21.596], [10.208, 4.881, 13.116], [7.549, 2.754, 16.919], [8.026, 5.433, 14.899], [4.704, 8.426, 21.775], [4.702, 0.451, 21.59], [6.45, 0.42, 23.543], [5.202, 2.956, 15.654], [2.948, 5.671, 23.541], [9.953, 9.544, 22.084], [8.198, 1.707, 23.18], [6.584, 7.117, 19.652], [8.199, 6.956, 23.177], [1.185, 0.477, 19.39], [2.767, 1.83, 19.421], [10.028, 6.866, 19.817], [4.7, 1.709, 23.174], [4.699, 3.174, 21.785], [4.521, 0.483, 19.484], [6.542, 4.604, 19.921], [9.95, 8.109, 23.612], [1.322, 9.666, 17.818], [10.41, 8.269, 18.468], [6.448, 8.111, 23.599], [4.943, 5.744, 19.478], [4.7, 6.961, 23.169], [8.443, 7.935, 18.031], [6.448, 2.861, 23.608], [2.734, 7.629, 16.012], [1.196, 3.172, 21.784], [9.947, 5.667, 23.547], [8.206, 8.421, 21.787], [7.091, 9.335, 15.054], [9.945, 4.291, 22.077], [9.946, 2.859, 23.605], [4.614, 7.42, 18.345], [9.831, 4.376, 19.797], [8.207, 5.983, 19.527], [2.946, 4.292, 22.077], [10.166, 9.699, 19.88], [2.953, 8.11, 23.598], [3.04, 8.497, 17.685], [9.953, 0.418, 23.556], [8.678, 6.883, 16.093], [4.573, 9.917, 17.677], [2.947, 2.86, 23.604], [2.953, 9.543, 22.073], [8.205, 0.445, 21.599], [4.701, 5.696, 21.592], [9.004, 8.727, 15.197], [1.198, 1.707, 23.176], [2.954, 0.419, 23.541], [10.474, 3.031, 15.553], [0.275, 1.6, 17.924], [6.195, 9.843, 19.809], [6.101, 1.475, 16.663], [6.45, 4.292, 22.079], [8.196, 3.168, 21.784], [1.197, 6.958, 23.176], [1.346, 4.257, 17.966], [0.574, 0.302, 15.158], [8.197, 5.695, 21.595], [1.134, 5.515, 19.506], [1.808, 7.258, 18.791], [2.918, 9.764, 19.888], [1.195, 0.449, 21.595], [0.099, 6.819, 16.758], [6.456, 9.544, 22.074], [6.366, 8.608, 18.211], [7.049, 8.695, 13.165], [5.971, 0.597, 14.612], [3.478, 3.433, 14.527], [7.083, 10.201, 16.936], [3.06, 4.696, 19.901], [8.202, 5.334, 17.575], [9.603, 3.455, 17.64], [0.467, 7.149, 14.139], [1.138, 6.589, 11.593], [0.662, 3.936, 14.224], [9.889, 10.022, 14.22], [8.009, 4.527, 12.638], [4.629, 4.712, 17.739], [1.432, 6.619, 15.51], [4.829, 4.84, 13.651], [0.904, 1.596, 16.199], [5.033, 2.017, 18.282], [2.569, 2.306, 16.354], [6.437, 4.613, 16.234], [6.661, 7.656, 16.155]]}, "structure_after_r2SCAN": {"cell_angstrom": [10.5, 10.5, 29.0], "elements": "O O Si O O O O Si O O O Si O O O Si O Si Si O O O O O O O Si O Si Si O O O Si O O Si O Si O Si O O O O Si O O Si O Si O O O O Si O O Si O O Si Si O O Si Si O Si Si O O O O Hf O O O O O O O O O Hf Hf O Hf Hf O O Hf O Hf O O O Hf O Hf Hf O O O O O O Hf Hf O O O Hf Hf O O Hf O Hf O O Hf O O O Hf O O O O Hf Hf O Hf O O O Hf O O O O Hf Hf O O Y O O O Y O O Al Al Y O Al O Al O O Y O", "tags": "10001001100001100100101100100110101011111001100111110011100001001111001122121112221222121112211211212121222122111212121122221221111222112111212111111111111111111111", "positions_angstrom": [[6.672, 10.226, 9.281], [10.329, 9.98, 5.613], [3.38, 1.358, 6.316], [6.757, 5.049, 8.51], [0.862, 9.521, 10.048], [6.169, 8.656, 5.813], [4.841, 9.188, 7.995], [2.578, 7.47, 11.322], [7.18, 2.734, 13.103], [3.032, 5.545, 5.388], [8.821, 7.913, 5.689], [7.364, 7.682, 6.357], [7.902, 3.769, 6.541], [7.316, 7.877, 10.467], [2.608, 2.739, 10.274], [0.332, 0.782, 6.432], [10.494, 8.426, 7.722], [3.852, 2.279, 9.35], [10.331, 9.633, 8.811], [9.469, 2.91, 8.537], [8.805, 4.534, 10.549], [4.723, 3.605, 9.138], [4.92, 6.6, 9.119], [4.65, 1.198, 10.228], [10.488, 4.592, 6.833], [1.016, 7.548, 5.422], [9.979, 3.754, 9.837], [3.54, 8.05, 6.051], [9.413, 3.357, 6.977], [5.13, 5.794, 12.342], [9.073, 6.961, 12.165], [0.295, 0.471, 8.035], [0.092, 2.686, 10.925], [10.304, 8.426, 6.091], [3.838, 6.674, 11.99], [1.853, 0.997, 5.996], [1.147, 9.824, 11.611], [6.613, 6.453, 12.502], [5.684, 10.52, 10.529], [8.426, 0.496, 13.856], [1.57, 2.337, 11.444], [9.912, 2.078, 6.109], [6.963, 6.157, 6.053], [5.547, 4.874, 11.051], [0.747, 4.675, 9.29], [3.625, 4.202, 6.154], [1.872, 6.428, 7.554], [2.355, 8.848, 12.108], [7.548, 8.856, 9.214], [2.877, 7.806, 9.754], [5.434, 5.05, 9.434], [1.767, 0.796, 11.784], [3.558, 1.579, 7.923], [3.666, 2.724, 5.465], [6.496, 0.508, 11.833], [4.396, 8.164, 9.292], [4.908, 9.063, 10.579], [4.324, 0.111, 5.849], [2.386, 6.914, 6.07], [5.187, 4.408, 6.522], [7.48, 7.823, 7.956], [7.611, 7.654, 12.021], [4.714, 9.126, 6.394], [2.556, 3.998, 7.378], [10.344, 9.582, 12.481], [0.052, 6.465, 12.639], [7.063, 1.158, 13.22], [1.867, 3.084, 12.886], [6.7, 4.818, 6.899], [1.29, 4.928, 7.79], [2.039, 4.995, 14.763], [8.926, 9.591, 9.468], [6.636, 5.689, 23.261], [1.386, 8.443, 21.5], [3.35, 3.326, 17.816], [1.378, 5.715, 21.309], [10.281, 4.864, 12.929], [7.696, 2.81, 16.65], [8.171, 5.486, 14.651], [4.89, 8.445, 21.488], [4.889, 0.47, 21.303], [6.637, 0.439, 23.256], [5.285, 2.957, 15.494], [3.134, 5.69, 23.255], [10.139, 9.563, 21.798], [8.385, 1.726, 22.893], [6.765, 7.149, 19.412], [8.385, 6.974, 22.89], [1.362, 0.508, 19.123], [2.941, 1.849, 19.143], [10.219, 6.892, 19.562], [4.886, 1.727, 22.887], [4.885, 3.193, 21.498], [4.694, 0.52, 19.227], [6.726, 4.636, 19.632], [10.136, 8.127, 23.325], [1.494, 9.707, 17.548], [10.597, 8.3, 18.229], [6.634, 8.13, 23.312], [5.131, 5.784, 19.208], [4.886, 6.98, 22.882], [8.628, 7.957, 17.797], [6.634, 2.88, 23.322], [2.867, 7.684, 15.759], [1.382, 3.19, 21.497], [10.133, 5.686, 23.261], [8.392, 8.44, 21.5], [7.217, 9.379, 14.911], [10.132, 4.309, 21.79], [10.133, 2.878, 23.318], [4.797, 7.479, 18.101], [10.006, 4.408, 19.513], [8.389, 6.028, 19.253], [3.133, 4.311, 21.79], [10.347, 9.732, 19.617], [3.14, 8.129, 23.312], [3.223, 8.55, 17.435], [10.14, 0.437, 23.269], [8.868, 6.91, 15.851], [4.754, 9.988, 17.406], [3.134, 2.879, 23.317], [3.139, 9.562, 21.786], [8.392, 0.464, 21.312], [4.887, 5.714, 21.305], [9.14, 8.812, 15.053], [1.384, 1.726, 22.889], [3.141, 0.438, 23.254], [10.592, 3.072, 15.358], [0.42, 1.642, 17.698], [6.376, 9.88, 19.557], [6.262, 1.521, 16.483], [6.636, 4.311, 21.792], [8.383, 3.186, 21.498], [1.383, 6.976, 22.889], [1.536, 4.285, 17.693], [0.715, 0.373, 14.935], [8.384, 5.714, 21.308], [1.317, 5.548, 19.216], [2.01, 7.305, 18.545], [3.099, 9.784, 19.602], [1.382, 0.468, 21.308], [0.269, 6.786, 16.604], [6.643, 9.562, 21.787], [6.558, 8.64, 17.988], [7.2, 8.793, 13.008], [6.066, 0.61, 14.458], [3.608, 3.417, 14.325], [7.275, 10.255, 16.76], [3.245, 4.709, 19.618], [8.339, 5.378, 17.299], [9.709, 3.48, 17.413], [0.432, 7.093, 14.059], [1.207, 6.606, 11.51], [0.775, 3.976, 14.045], [9.971, 10.104, 14.084], [8.048, 4.569, 12.525], [4.792, 4.782, 17.468], [1.573, 6.626, 15.336], [4.998, 4.951, 13.688], [1.044, 1.652, 15.99], [5.237, 2.092, 18.107], [2.708, 2.335, 16.117], [6.534, 4.666, 15.935], [6.828, 7.674, 15.943]]}, "run_times": ["melt and quench of 2 cells with the learned potential PET-MAD, 64 runs (164 atoms): 1,967 to 5,320 s each on 4 vCPUs (AMD EPYC, Intel Xeon).", "r²SCAN relaxation, 128 runs (164 atoms): 101 to 835 s each on 16 vCPUs (AMD EPYC, Intel Xeon).", "HSE06 single point, 4 runs (164 atoms): 487 to 615 s each on 16 vCPUs (AMD EPYC)."]}